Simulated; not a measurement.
{"formula": "MgSe2", "space_group": "Pa-3", "property": "point defect", "of": {"defect": "interstitial H"}, "method": {"name": "HSE06 supercell at one k-point, with the atoms held where r²SCAN left them after a search in PBEsol, and corrected for its size", "program": "VASP 6.6.1, with our DFT code for the band gap and the permittivities, and pydefect 0.10.1 for the correction"}, "notes": ["Charges from +1 to −1 were calculated, in a supercell of 48 atoms whose images lie 11.2 Å apart. There, at one mean-value k-point, away from Γ, VASP relaxed eleven defect structures with PBEsol, and then, with r²SCAN, the best at each charge that the defect held. A relaxation stops, often at its first step in the second functional, once it is predicted to gain under 4 meV more in the first or 8 meV in the second, and that gain is counted. One that runs out of steps may have up to 50 meV left. The size correction (after Kumagai and Oba) uses a static permittivity of 10.1.", "Only the nearest neighbours are listed, so longer bonds may be left out.", "The remaining notes are on the crystal's structure and ground state.", "The gap in r²SCAN is typically 20 to 30% too narrow, by our tests."], "caution": "Some of these results are doubtful; see the notes after them.", "values": {"host_band_gap_eV": 2.64, "stable_charges": [1, -1], "transition_levels": [{"charges": "+1/-1", "above_valence_band_eV": 1.12, "below_conduction_band_eV": 1.52}]}, "structure": {"cell": {"a": 6.473}, "sites": [["Mg", "4a", 0, 0, 0], ["Se", "8c", 0.394, 0.394, 0.394]], "relaxed_in": "r²SCAN", "starting_structure": "a calculated one from the Materials Project"}, "ground_state": {"method": "r²SCAN", "program": "our DFT code", "energy_above_hull_meV_per_atom": 0, "magnetic_order": "none"}, "notes_on_the_results": {"notes": ["VASP then ran HSE06 on three of the defect's structures and on the perfect cell, with the atoms held. Those are the states that were stable in r²SCAN or might become so, and the hybrid hasn't tested any other charge. The valence-band top is the perfect cell's highest level, moved by r²SCAN's step from its k-point to the true top, and the gap of 2.6 eV is HSE06's by our DFT code.", "As the Fermi level rises through the gap, the defect's charge goes from +1 to −1. (+1/−1) lies 1.12 eV above the valence-band top and 1.52 eV below the conduction-band bottom. It takes more than one electron at once (negative U), and there the charge 0 lies 0.17 eV higher.", "Counting from the valence-band top, the study from r²SCAN's energies, in the same gap, has (+1/−1) at 1.09 eV.", "At a charge of +1, it has 1 Se at 1.51 Å. At a charge of −1, it has 1 Se at 1.52 Å.", "HSE06 often makes so wide a gap too narrow, by a few tenths of an eV or, in the widest, by over 2 eV, so levels may lie further from one edge or both than is given, and one just inside the true gap may be missed."], "on_the_method": {"known_error": "This sort of defect wasn't checked systematically, but donors' levels deeper than 0.1 eV were 0.3 eV from measured ones on average, and anion vacancies' 0.5 eV."}}, "run_times": {"this_property": ["Our DFT code, r²SCAN single point (12 atoms, 32 k-points): 5 s on 4 vCPUs (AMD EPYC).", "Our DFT code, HSE06 single point with band energies (12 atoms, 32 k-points, bands at 2 k-points): 33 s on 16 vCPUs (AMD EPYC).", "Our DFT code, r²SCAN single point with band energies (12 atoms, 5×5×5 k-mesh, bands at 4 k-points): 9 s on 4 vCPUs (AMD EPYC).", "Our DFT code, r²SCAN DFPT Γ-point phonons, permittivity and Born charges with their ground state (12 atoms, 54 k-points, further k-points of its own for the field's response): 22 s on 16 vCPUs (AMD EPYC).", "pydefect, finite-size charge corrections, 13 runs: 2 to 4 s each on 4 vCPUs (AMD EPYC), summing to 32 s.", "Its runs, timed or not, include those on the perfect crystal, and the semilocal search for the defect's structures."]}}